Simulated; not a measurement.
{"formula": "ScAg3Zn2", "space_group": "P6_3/mmc", "property": "optical response and colour of a metal", "method": {"name": "r²SCAN", "program": "dft", "known_error": "In our tests on 21 metals, its reflectance near 633 nm missed the measured one by 4 percentage points in the median, but by 19 to 28 in copper, TiN and AuAl₂, and in an earlier test by 38 in VN."}, "notes": ["The spectrum is that of independent particles, without local fields or spin–orbit coupling. The free electrons' damping isn't calculated, but taken as 0.1 eV. The transitions between bands are smeared by 0.1 eV, and their lifetimes, which would smooth peaks and dips, are left out.", "A reflectance is a flat surface's at normal incidence, and the colour is that of its mirror reflection in daylight. They and ε are means over polarisations. The film is free-standing and has that mean ε, and the sunlight is AM1.5G. The sphere is far smaller than the wavelength, and a value for a range is a mean over photon energy. The dip is the lowest clear local minimum from 390 to 750 nm, and its place is only rough.", "r²SCAN puts the filled d bands of Ag too high, so any transitions from them begin too low, in a true metal by some tenths of an eV.", "The lowest plasmon is taken as the first energy at which ε₁ rises through zero with an ε₂ under 2, or under 5 if that zero is sharp. The strongest peak of energy loss can lie far higher. Over 8 eV ε₁ often grazes zero, so the plasmon can be many eV wide, and another zero could have counted. Its energy hasn't been tested against measurement."], "structure": {"cell": {"a": 4.514, "c": 11.674}, "sites": [["Sc", "2b", 0, 0, 0.25], ["Ag", "2a", 0, 0, 0], ["Ag", "4f", "1/3", "2/3", 0.1136], ["Zn", "4f", "1/3", "2/3", 0.626]], "relaxed_in": "r²SCAN", "starting_structure": "a calculated one from the Alexandria database"}, "values": {"unscreened_plasma_energy_of_free_electrons_eV": 5.63, "least_unscreened_plasma_energy_over_polarisations_eV": 5.39, "polarisation_of_plasmon_and_onset": "along c", "lowest_plasmon_eV": 10.61, "interband_onset_eV": null, "reflectance_percent": {"450 nm": 46, "550 nm": 55, "633 nm": 67, "650 nm": 68}, "permittivity_at_633_nm": {"ε1": -9.9, "ε2": 9.6}, "dip_in_reflectance": {"wavelength_nm": 440, "reflectance_percent": 45}, "interband_ε2": {"0.5 eV": 86, "0.75 eV": 59, "1 eV": 34, "1.25 eV": 21, "1.5 eV": 15, "2 eV": 9.0, "3 eV": 10, "5 eV": 5.5}, "plasmonic_quality_−ε1/ε2_at_633_nm": 1.0, "colour_CIELAB": {"L*": 80, "a*": 6, "b*": 10, "C*": 11}, "sunlight_absorbed_by_an_opaque_piece_percent": 30, "daylight_through_a_10_nm_film_percent": 42, "width_of_hyperbolic_range_eV": 0.0, "absorption_of_a_small_sphere_in_water_um2_per_um3": {"400 to 700 nm": 25, "700 to 1350 nm": 3.8}, "mean_interband_ε2_from_800_to_2500_nm": 39}, "ground_state": {"method": "r²SCAN", "program": "dft", "energy_above_hull_meV_per_atom": 64, "magnetic_order": "none"}, "notes_on_the_results": {"notes": ["The free electrons' plasma energy is 5.63 eV (5.4 across c and 6.1 along c). The plasmon is given for light polarised along c, where the crystal conducts best. With the transitions between bands, the lowest plasmon lies at 10.61 eV, where that polarisation's ε₁ rises through zero and ε₂, with the free electrons' part, is 1.3.", "Up to 8 eV, the mean ε₂ of the transitions between bands has a local peak of 10 at 3.0 eV. For light polarised along c, the ε₂ of the transitions between bands is already over 1 at 0.3 eV, the lowest energy that is looked at, so no onset is given. A clear window, in which it stays under 1 just above the plasmon, is looked for only where the plasmon lies under 5 eV.", "At 633 nm, by axis, ε is −7.2 + 9.6i across c and −15 + 9.7i along c. Depending on the polarisation, it reflects 61% across c and 78% along c, a contrast of 17 points.", "The absorption of a small sphere of it in water has no strong, clear peak between 0.5 and 5 eV, but rises to 96 μm² per μm³ by 5 eV. The sphere's plasmon needs ε₁ near −3.5 and a small ε₂.", "From 2.72 eV to 3.04 eV, ε₁ is negative for one polarisation and positive for another, and that is the widest of several such stretches. But to count as hyperbolic it has to be larger in size than ε₂ in both, and no such range is 0.05 eV wide. Within that stretch it comes nearest at 2.92 eV, where ε is 0.70 + 11i across c and −3.9 + 7.9i along c."]}, "run_times": {"this_property": ["r²SCAN single point with independent-particle optics (12 atoms, 400 k-points, 166 bands, k·p interpolation between the k-points): 81 s on 4 vCPUs (AMD EPYC)."]}}